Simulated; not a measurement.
{"formula": "Ba11Ta6S26", "space_group": "P1", "property": "relaxed structure and formation energy", "method": {"name": "r²SCAN+rVV10", "program": "dft"}, "notes": ["DFT took every step of the relaxation. No distortion of lower symmetry was looked for, except any that an order of spins or orbitals brings, so the crystal may be unstable against one.", "The values with spin–orbit coupling rest on a further run, with no atom moved. All the others leave it out.", "The hull is built from a list of measured and predicted phases of these elements, in the same method. Most of those were relaxed by a learned potential and then loosely by DFT, which in a few left the potential's cell as it was.", "In our tests the cohesive energies of 22 transition metals missed by 0.4 eV per atom on average, and a compound carries its elements' errors in proportion.", "A label such as Ba1 counts that element's sites, in the structure's order.", "The formation energy is relative to bcc Ba, bcc Ta and orthorhombic S₈.", "Our list of phases has no other structure of this formula, so none was compared."], "caution": "Some of these results are doubtful; see the notes after them.", "values": {"formation_energy_eV_per_atom": -1.869, "energy_above_hull_meV_per_atom": 22, "cohesive_energy_eV_per_atom": 5.46, "band_gap_eV": 0.92, "gap_is_direct": true, "least_direct_gap_eV": 0.92, "density_g_per_cm3": 5.04, "volume_Å3_per_atom": 26.26, "magnetic_order": "none", "formation_energy_with_spin_orbit_eV_per_atom": -1.868, "band_gap_with_spin_orbit_eV": 0.91, "least_direct_gap_with_spin_orbit_eV": 0.91, "dimensions_of_bonding": 3, "is_polar": true, "nearest_neighbours_Å": {"Ta–S": 2.23, "Ba–S": 2.99}, "neighbours": {"Ba1": "7 S at 3.10 to 3.47 Å", "Ba2, Ba5, Ba7 and Ba10": "10 S at 2.99 to 3.81 Å", "Ba3, Ba4 and Ba8": "12 S at 3.24 to 3.88 Å [BaS₁₂ anticuboctahedron]", "Ba6": "9 S at 3.13 to 4.05 Å, 1 Ta at 3.82 Å and 1 Ba at 4.07 Å", "Ba9": "11 S at 3.25 to 3.56 Å [1 more S at 4.19 Å]", "Ba11": "8 S at 3.14 to 3.41 Å", "Ta1, Ta4 and Ta6": "6 S at 2.26 to 2.74 Å [TaS₆ octahedron, uneven bonds, angles 78 to 100°]", "Ta2 and Ta5": "6 S at 2.34 to 2.54 Å [TaS₆ octahedron, angles 82 to 96°]", "Ta3": "6 S (5 at 2.23 to 2.61 and 1 at 2.98 Å) [TaS₆ octahedron, uneven bonds, angles 76 to 102°]", "S1, S3, S6, S15, S19 and S21": "1 Ta at 2.26 to 2.33 Å and 5 Ba at 3.19 to 3.58 Å", "S2 and S7": "1 Ta at 2.32 to 2.33 Å and 4 Ba (3 at 3.10 to 3.25 and 1 at 3.68 to 3.75 Å)", "S4, S11, S13, S17 and S26": "2 Ta (1 at 2.34 to 2.39 and 1 at 2.68 to 2.98 Å) and 4 Ba at 3.21 to 3.58 Å", "S5, S10, S12, S18, S22, S23 and S25": "2 Ta at 2.40 to 2.64 Å (79 to 83° apart) and 4 Ba at 3.20 to 3.88 Å", "S8": "5 Ba (4 at 2.99 to 3.24 and 1 at 4.05 Å)", "S9, S14 and S20": "1 Ta at 2.28 to 2.33 Å and 4 Ba at 3.13 to 3.78 Å", "S16": "1 Ta at 2.23 Å and 3 Ba (1 at 3.35, 1 at 3.44 and 1 at 3.81 Å)", "S24": "5 Ba at 2.99 to 3.65 Å"}, "shortest_distances_of_other_pairs_Å": {"Ta–Ta": 3.23, "Ba–Ta": 3.75}, "lowest_mixture_of_other_formulas": [{"formula": "Ba3Ta2S8", "space_group": "P2/m", "share_of_atoms": 0.907, "formation_energy_eV_per_atom": -1.834, "structure_is_from": "the Materials Project"}, {"formula": "BaS", "space_group": "Fm-3m", "share_of_atoms": 0.093, "formation_energy_eV_per_atom": -2.448, "structure_is_from": "the Materials Project"}], "energy_above_that_mixture_meV_per_atom": 22}, "structure": {"cell": {"a": 6.818, "b": 11.957, "c": 14.45, "alpha": 82.44, "beta": 75.27, "gamma": 89.51}, "sites": [["Ba", "1a", 0, 0, 0], ["Ba", "1a", 0.0263, 0.3629, 0.7895], ["Ba", "1a", 0.111, 0.727, 0.6099], ["Ba", "1a", 0.2098, 0.431, 0.3925], ["Ba", "1a", 0.3088, 0.7902, 0.2045], ["Ba", "1a", 0.4096, 0.4593, 0.0031], ["Ba", "1a", 0.517, 0.8558, 0.7872], ["Ba", "1a", 0.6229, 0.2204, 0.6118], ["Ba", "1a", 0.7152, 0.9278, 0.3987], ["Ba", "1a", 0.8118, 0.2995, 0.2076], ["Ba", "1a", 0.925, 0.6568, 0.9927], ["Ta", "1a", 0.0559, 0.0342, 0.7307], ["Ta", "1a", 0.1648, 0.0877, 0.4936], ["Ta", "1a", 0.2886, 0.1099, 0.2537], ["Ta", "1a", 0.5615, 0.5311, 0.7287], ["Ta", "1a", 0.6457, 0.5835, 0.4961], ["Ta", "1a", 0.7832, 0.6189, 0.2632], ["S", "1a", -0.0072, 0.8558, 0.8169], ["S", "1a", 0.0134, 0.056, 0.2015], ["S", "1a", 0.0757, 0.5513, 0.178], ["S", "1a", 0.1413, 0.2244, 0.602], ["S", "1a", 0.2186, 0.9393, 0.3829], ["S", "1a", 0.2591, 0.6093, 0.8022], ["S", "1a", 0.2989, 0.0964, 0.8019], ["S", "1a", 0.3142, 0.7951, 0.9966], ["S", "1a", 0.3033, 0.3029, 0.2013], ["S", "1a", 0.3591, 0.9704, 0.5957], ["S", "1a", 0.3614, 0.4805, 0.6018], ["S", "1a", 0.4676, 0.1686, 0.3806], ["S", "1a", 0.4563, 0.6836, 0.3976], ["S", "1a", 0.5068, 0.3509, 0.8088], ["S", "1a", 0.5601, 0.5512, 0.1848], ["S", "1a", 0.5497, 0.0507, 0.1448], ["S", "1a", 0.6262, 0.7233, 0.6022], ["S", "1a", 0.7101, 0.4376, 0.3888], ["S", "1a", 0.7551, 0.6042, 0.816], ["S", "1a", 0.7836, 0.119, 0.8186], ["S", "1a", 0.8062, 0.8035, 0.1854], ["S", "1a", 0.8562, 0.4754, 0.5982], ["S", "1a", 0.8727, 0.9802, 0.6061], ["S", "1a", 0.9357, 0.3933, 0.9979], ["S", "1a", 0.9588, 0.6763, 0.389], ["S", "1a", 0.9509, 0.1826, 0.4073]], "relaxed_in": "r²SCAN+rVV10", "before_relaxation": {"source": "a calculated one from the Materials Project", "space_group": "P1", "cell": {"a": 6.918, "b": 12.085, "c": 14.53, "alpha": 81.86, "beta": 76.27, "gamma": 89.56}, "sites": [["Ba", "1a", 0, 0, 0], ["Ba", "1a", 0.0433, 0.367, 0.7902], ["Ba", "1a", 0.1303, 0.7335, 0.6073], ["Ba", "1a", 0.2353, 0.4327, 0.3902], ["Ba", "1a", 0.3237, 0.7956, 0.2068], ["Ba", "1a", 0.4471, 0.4614, 0.0015], ["Ba", "1a", 0.531, 0.8675, 0.79], ["Ba", "1a", 0.6277, 0.2265, 0.6088], ["Ba", "1a", 0.7368, 0.9356, 0.3899], ["Ba", "1a", 0.8347, 0.2995, 0.2089], ["Ba", "1a", 0.9539, 0.6578, 0.9951], ["Ta", "1a", 0.0593, 0.044, 0.7336], ["Ta", "1a", 0.1791, 0.0845, 0.4982], ["Ta", "1a", 0.3149, 0.1156, 0.2639], ["Ta", "1a", 0.5735, 0.5431, 0.7301], ["Ta", "1a", 0.6787, 0.5833, 0.4978], ["Ta", "1a", 0.799, 0.6212, 0.2645], ["S", "1a", 0.015, 0.8629, 0.8174], ["S", "1a", 0.079, 0.0487, 0.1944], ["S", "1a", 0.0958, 0.5499, 0.1877], ["S", "1a", 0.1296, 0.227, 0.6039], ["S", "1a", 0.2409, 0.938, 0.3931], ["S", "1a", 0.275, 0.6121, 0.8064], ["S", "1a", 0.2887, 0.1138, 0.8072], ["S", "1a", 0.3248, 0.806, 0.9982], ["S", "1a", 0.3366, 0.3028, 0.1978], ["S", "1a", 0.3729, 0.9803, 0.6046], ["S", "1a", 0.3864, 0.4838, 0.6008], ["S", "1a", 0.482, 0.177, 0.3948], ["S", "1a", 0.4901, 0.6824, 0.3919], ["S", "1a", 0.5354, 0.3593, 0.8054], ["S", "1a", 0.5908, 0.5527, 0.1806], ["S", "1a", 0.6012, 0.0498, 0.1782], ["S", "1a", 0.6334, 0.7273, 0.6026], ["S", "1a", 0.7345, 0.4378, 0.3928], ["S", "1a", 0.7705, 0.6133, 0.8168], ["S", "1a", 0.7768, 0.1147, 0.8196], ["S", "1a", 0.8333, 0.8012, 0.1792], ["S", "1a", 0.8794, 0.4855, 0.6016], ["S", "1a", 0.8866, 0.9823, 0.6055], ["S", "1a", 0.9396, 0.3971, 0.9989], ["S", "1a", 0.978, 0.6823, 0.3915], ["S", "1a", 0.9851, 0.1805, 0.3974]]}}, "notes_on_the_results": {"notes": ["The crystal's relaxation moved far from the starting structure.", "Through its 7 to 12 S, each Ba shares faces with 3 to 9 Ba and 1 to 6 Ta, edges with 0 to 5 Ba and 0 to 1 Ta, and corners with 3 to 9 Ba and 3 Ta. Through its 6 S, each Ta shares faces with 5 to 7 Ba and 1 to 2 Ta, an edge with 0 to 1 Ba, and corners with 4 to 6 Ba.", "No moments survive from a start with parallel spins.", "The band gap is direct, at Γ.", "At its size, the gap in r²SCAN+rVV10 is typically 20 to 40% too narrow, by our tests, and can be under half the real one."], "on_the_method": {"known_error": "On compounds with a large volume per atom in our tests, it missed measured formation enthalpies by 0.06 eV per atom and volumes by 1.7% on average. Its competing phases and elements may have used any of our builds. Put on one zero, their energies agreed within 0.13 meV per atom in nine of ten, but about one magnetic run in fifty ended in another state."}}, "run_times": {"relaxation_and_ground_state": ["The learned potential PET-MAD, first guess at the structure, which DFT may not use (43 atoms): 26 s on 4 vCPUs (AMD EPYC).", "r²SCAN+rVV10 single point, 8 runs (43 atoms): from 22 s (12 k-points, spin-polarised) to 65 s (48 k-points) on 16 vCPUs, summing to 5.5 min.", "r²SCAN+rVV10 relaxation, 4 runs (43 atoms): from 25 s (20 k-points, 2 steps) to 47 s (12 k-points, 10 steps) on 16 vCPUs (AMD EPYC), summing to 2.6 min.", "r²SCAN+rVV10 single point with band energies, 2 runs (43 atoms, 24 k-points): 26 s (bands at 7 k-points) and 82 s (bands at 103 k-points) on 16 vCPUs (AMD EPYC).", "r²SCAN+rVV10+SOC single point with band energies (43 atoms, 16 k-points, bands at 11 k-points): 2.2 min on 16 vCPUs (Intel Xeon).", "Together these used 3.3 vCPU-hours."]}}